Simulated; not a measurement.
{"formula": "K2MnCr2Te6", "space_group": "C2/m", "property": "orbital make-up of the electronic states", "method": {"name": "r²SCAN+rVV10, with Löwdin's projections of the states", "program": "our DFT code", "known_error": "In our tests on 61 crystals, our DFT code and VASP agreed within 0.05 eV on a centre and 1 point on a share nine times in ten, but another choice of orbitals often changes a share by 10 to 60% of itself, and typically moves a centre by 0.1 eV, or by 0.3 for an early metal's d and 0.7 for a metal's p."}, "notes": ["Our DFT code projects the states on free atoms' orbitals, made orthogonal by Löwdin's method, and our own script averages over energy, so counts and shares are approximate.", "A shell's centre is the mean energy of the middle 80% of its filled states, over all its element's atoms, and its marks are the means around their 10% and 90% points. Its count includes its share of the bonds, so a formally empty shell has one too.", "Energies are from the Fermi level, and states are counted down to −12 eV, or −17 for K 3p, Cr 3d, Te 5s and Te 5p. A shell may have gaps between its marks, so its centre is a mean and needn't be a level. Weight in a distant band can pull a mark far out, and the centre too.", "Densities of states are of both spins, and are converged to about 5%, except beside narrow peaks and in dips. Those at the Fermi level are averaged over about 0.1 eV, so beside a steep edge they take in its tail.", "The empty d shell of K isn't projected on, though those of Ca, Sr and Ba are. So the other atoms' figures take in part of that weight, and can read up to about a fifth higher than they would beside one of those three.", "The rest of the states lies in shells that aren't named, such as most elements' outer s, or in no orbital, as between the atoms. Most metals' empty p shells aren't projected on, so their neighbours' counts and shares take in part of that weight.", "These states are calculated without spin–orbit coupling, which would split Te 5p.", "The remaining notes are on the crystal's structure and ground state.", "r²SCAN+rVV10 can give a metal moments that are too large, or that the real one lacks, and can choose the wrong order."], "caution": "The crystal's structure or ground state is in some doubt; see the notes after the results.", "structure": {"cell": {"a": 6.949, "b": 12.037, "c": 8.453, "beta": 105.94}, "sites": [["K", "4g", 0, 0.1667, 0], ["Mn", "2c", 0, 0, 0.5], ["Cr", "4h", 0, 0.3322, 0.5], ["Te", "4i", 0.2729, 0, 0.3185], ["Te", "8j", 0.2279, 0.1646, 0.6816]], "relaxed_in": "r²SCAN+rVV10", "starting_structure": "a calculated one from the Alexandria database"}, "values": {"filled_shells": {"K 3p": {"electrons_per_atom": 6.0, "centre_eV": -14.94, "lower_mark_eV": -15.0, "upper_mark_eV": -14.9}, "Mn 3d": {"electrons_per_atom": 5.5, "centre_eV": -3.8, "lower_mark_eV": -4.7, "upper_mark_eV": -2.3}, "Cr 3d": {"electrons_per_atom": 4.8, "centre_eV": -2.38, "lower_mark_eV": -4.2, "upper_mark_eV": -1.4}, "Te 5s": {"electrons_per_atom": 1.8, "centre_eV": -11.22, "lower_mark_eV": -12.1, "upper_mark_eV": -9.4}, "Te 5p": {"electrons_per_atom": 4.6, "centre_eV": -2.79, "lower_mark_eV": -4.6, "upper_mark_eV": -1.1}}, "states_at_the_fermi_level_per_eV_per_atom": 0.21, "mean_states_per_eV_per_atom_in_ranges_from_the_fermi_level": {"−1.5 to 0 eV": 0.41, "−0.3 to 0 eV": 0.11, "0 to 0.3 eV": 0.49, "0 to 1.5 eV": 0.49}, "shares_at_the_fermi_level_percent": {"Te 5p": 70, "Mn 3d": 13, "Cr 3d": 8, "Te 5s": 2, "the rest": 6}, "states_at_the_fermi_level_per_eV_per_atom_of_its_element": {"Mn 3d": 0.3, "Cr 3d": 0.094, "Te 5s": 0.008, "Te 5p": 0.27}}, "ground_state": {"method": "r²SCAN+rVV10", "program": "our DFT code", "energy_above_hull_meV_per_atom": 27, "magnetic_order": "ferromagnetic", "kind_of_order_is_decided_in_this_method": false}, "notes_on_the_results": {"notes": ["Within 1.5 eV of the Fermi level the density of states, per eV and atom and averaged over about 0.1 eV, is highest (1.30) at +1.20 eV. It stays above half of that from +0.98 to +1.38 eV. Unaveraged, it is under 0.002, as in a gap or a very light band, from about +0.41 to +0.81 eV.", "The remaining notes are on the crystal's structure and ground state.", "The magnetic order is undecided, since the lowest states are too close to rank with confidence.", "Spin–orbit coupling takes the ground state's density of states at the Fermi level from 0.21 to 0.27 per eV per atom."]}, "run_times": {"this_property": ["Our DFT code, r²SCAN+rVV10 single point with density of states (11 atoms, 180 k-points, 968-point k-mesh for the density of states, spin-polarised): 3.9 min on 16 vCPUs (Intel Xeon)."]}}